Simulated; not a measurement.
{"material": "amorphous Sc₀.₉Nd₀.₁O₁.₂₉N₀.₁₄ on GaN", "family": "amorphous insulators on GaN and silicon carbide", "design": {"channel": "GaN", "host": "Sc", "guest": "Nd", "share": 0.1, "nitrogen": 0.1}, "what": "one periodic stack of amorphous Sc₀.₉Nd₀.₁O₁.₂₉N₀.₁₄ and GaN(0001), with two interfaces", "formula": "Ga120Nd5Sc43H18N128O69", "method": "Quenched from the melt with the learned potential PET-MAD, and partly relaxed in r²SCAN (our DFT code) with the channel's inner planes held. The barriers use this stack's line-up, HSE06 edges for the channel, and dielectric-dependent PBE0 edges for the vibrating glass. The channel is two mirrored halves, whose backs are capped with hydrogen and face each other across a gap.", "check_against_measurements": {"summary": "Barriers for holes were compared with 18 photoemission values from three groups, mostly of simple oxides on GaN. A change of insulator within one group's values was 0.63 eV off, against 1.03 eV for predicting no change, but among the metal oxides alone it was hardly better than predicting no change. Barriers for electrons failed the same check (1.6 eV off, no better than no change), and oxynitrides, the interface's own dipole and the other properties are unchecked.", "properties": {"barrier for holes": {"bar": "missed, with an error in a change of 0.63 eV, where 0.5 was allowed and predicting no change gives 1.03", "least_change_taken_as_resolved": "0.65 eV"}}, "failed": {"barrier for electrons": "an error in a change of 1.63 eV, against a bar of 0.50 and 1.60 for predicting no change"}}, "known_limit": "Against 12 measured cases on GaN and SiC, ten of this method's conduction edges were within about 0.8 eV, as often high as low. MgO's was about 3 eV too low, and that of an oxide of Al and Ti 1.5 eV too high. So a change in the barrier for electrons between insulators was no better than predicting none. Where our DFT code holds a lanthanide's 4f shell in the core, it uses pslibrary's PAW files with an added f projector. That projector was set by agreement with VASP, so a repeat in VASP isn't wholly independent.", "caveats": ["The learned potential treated Nd as La. DFT has Nd with its 4f shell in the core, so the edges leave out any 4f levels.", "By our own rule, a cell is partly crystallised if its cations' strongest Bragg peak is over half a perfect crystal's. Glassy ones have 0.15 to 0.4 of it, and some lie between.", "The hybrid's gaps of these glasses can miss those of real films by about 2 eV either way. Silica's is 9.9 eV against a measured 8.9 (Afanas'ev and Stesmans, 2000), and MgO's barriers on GaN are 2.3 eV for holes and 0.1 for electrons, against a measured 1.2 and 2.8 (Supardan and colleagues, 2019)."], "quench_ps": 13.8, "partly_crystallised": false, "strongest_bragg_peak_of_the_cations": 0.306, "barriers_ev": {"electrons": 1.576, "holes": 0.021}, "r2scan_gap_at_one_k_point_ev": 1.704, "largest_force_left_ev_angstrom": 0.08, "structure_from_learned_potential": {"lattice_angstrom": [[9.567, 5.524, 0.0], [-9.567, 5.524, 0.0], [0.0, 0.0, 47.429]], "sites_fractional": [["Ga", 1.0, 0.4994, 0.5908], ["Ga", 0.1676, 0.8315, 0.59], ["Ga", 0.9998, 0.9974, 0.5911], ["Ga", 0.1704, 0.3339, 0.5906], ["Ga", 0.3362, 0.6642, 0.592], ["Ga", 0.3371, 0.1665, 0.5901], ["Ga", 0.5003, 0.4979, 0.5929], ["Ga", 0.6686, 0.8318, 0.5927], ["Ga", 0.5041, 0.9996, 0.5917], ["Ga", 0.6686, 0.332, 0.5933], ["Ga", 0.8325, 0.6634, 0.5918], ["Ga", 0.8332, 0.1641, 0.5915], ["N", 0.1689, 0.6651, 0.578], ["N", 0.3355, 0.9983, 0.578], ["N", 0.1674, 0.1644, 0.5782], ["N", 0.3353, 0.4991, 0.5776], ["N", 0.5023, 0.8318, 0.5789], ["N", 0.5028, 0.3329, 0.578], ["N", 0.6675, 0.6654, 0.5785], ["N", 0.8342, 0.9986, 0.5783], ["N", 0.6691, 0.1663, 0.578], ["N", 0.8336, 0.4988, 0.578], ["N", 0.9996, 0.8309, 0.5782], ["N", 0.0007, 0.3316, 0.5785], ["Ga", 0.1672, 0.6662, 0.5367], ["Ga", 0.3341, 1.0, 0.5366], ["Ga", 0.1668, 0.1664, 0.5367], ["Ga", 0.3342, 0.5002, 0.5368], ["Ga", 0.5005, 0.8331, 0.5373], ["Ga", 0.5011, 0.334, 0.537], ["Ga", 0.6666, 0.6664, 0.5373], ["Ga", 0.833, 0.9996, 0.5369], ["Ga", 0.667, 0.1671, 0.537], ["Ga", 0.8328, 0.4996, 0.5369], ["Ga", 0.9994, 0.8327, 0.5367], ["Ga", 0.9999, 0.3329, 0.5369], ["N", 0.0, 0.5, 0.5233], ["N", 0.1667, 0.8333, 0.5233], ["N", 0.0, 0.0, 0.5233], ["N", 0.1667, 0.3333, 0.5233], ["N", 0.3333, 0.6667, 0.5233], ["N", 0.3333, 0.1667, 0.5233], ["N", 0.5, 0.5, 0.5233], ["N", 0.6667, 0.8333, 0.5233], ["N", 0.5, 0.0, 0.5233], ["N", 0.6667, 0.3333, 0.5233], ["N", 0.8333, 0.6667, 0.5233], ["N", 0.8333, 0.1667, 0.5233], ["Ga", 0.0, 0.5, 0.4821], ["Ga", 0.1667, 0.8333, 0.4821], ["Ga", 0.0, 0.0, 0.4821], ["Ga", 0.1667, 0.3333, 0.4821], ["Ga", 0.3333, 0.6667, 0.4821], ["Ga", 0.3333, 0.1667, 0.4821], ["Ga", 0.5, 0.5, 0.4821], ["Ga", 0.6667, 0.8333, 0.4821], ["Ga", 0.5, 0.0, 0.4821], ["Ga", 0.6667, 0.3333, 0.4821], ["Ga", 0.8333, 0.6667, 0.4821], ["Ga", 0.8333, 0.1667, 0.4821], ["N", 0.1667, 0.6667, 0.4686], ["N", 0.3333, 1.0, 0.4686], ["N", 0.1667, 0.1667, 0.4686], ["N", 0.3333, 0.5, 0.4686], ["N", 0.5, 0.8333, 0.4686], ["N", 0.5, 0.3333, 0.4686], ["N", 0.6667, 0.6667, 0.4686], ["N", 0.8333, 1.0, 0.4686], ["N", 0.6667, 0.1667, 0.4686], ["N", 0.8333, 0.5, 0.4686], ["N", 0.0, 0.8333, 0.4686], ["N", 1.0, 0.3333, 0.4686], ["Ga", 0.1667, 0.6667, 0.4273], ["Ga", 0.3333, 1.0, 0.4273], ["Ga", 0.1667, 0.1667, 0.4273], ["Ga", 0.3333, 0.5, 0.4273], ["Ga", 0.5, 0.8333, 0.4273], ["Ga", 0.5, 0.3333, 0.4273], ["Ga", 0.6667, 0.6667, 0.4273], ["Ga", 0.8333, 1.0, 0.4273], ["Ga", 0.6667, 0.1667, 0.4273], ["Ga", 0.8333, 0.5, 0.4273], ["Ga", 0.0, 0.8333, 0.4273], ["Ga", 1.0, 0.3333, 0.4273], ["N", 0.0, 0.5, 0.4138], ["N", 0.1667, 0.8333, 0.4138], ["N", 0.0, 0.0, 0.4138], ["N", 0.1667, 0.3333, 0.4138], ["N", 0.3333, 0.6667, 0.4138], ["N", 0.3333, 0.1667, 0.4138], ["N", 0.5, 0.5, 0.4138], ["N", 0.6667, 0.8333, 0.4138], ["N", 0.5, 0.0, 0.4138], ["N", 0.6667, 0.3333, 0.4138], ["N", 0.8333, 0.6667, 0.4138], ["N", 0.8333, 0.1667, 0.4138], ["Ga", 0.0, 0.5, 0.3725], ["Ga", 0.1667, 0.8333, 0.3725], ["Ga", 0.0, 0.0, 0.3725], ["Ga", 0.1667, 0.3333, 0.3725], ["Ga", 0.3333, 0.6667, 0.3725], ["Ga", 0.3333, 0.1667, 0.3725], ["Ga", 0.5, 0.5, 0.3725], ["Ga", 0.6667, 0.8333, 0.3725], ["Ga", 0.5, 0.0, 0.3725], ["Ga", 0.6667, 0.3333, 0.3725], ["Ga", 0.8333, 0.6667, 0.3725], ["Ga", 0.8333, 0.1667, 0.3725], ["N", 0.1667, 0.6667, 0.359], ["N", 0.3333, 1.0, 0.359], ["N", 0.1667, 0.1667, 0.359], ["N", 0.3333, 0.5, 0.359], ["N", 0.5, 0.8333, 0.359], ["N", 0.5, 0.3333, 0.359], ["N", 0.6667, 0.6667, 0.359], ["N", 0.8333, 1.0, 0.359], ["N", 0.6667, 0.1667, 0.359], ["N", 0.8333, 0.5, 0.359], ["N", 0.0, 0.8333, 0.359], ["N", 1.0, 0.3333, 0.359], ["H", 0.3333, 1.0, 0.3375], ["H", 0.1667, 0.1667, 0.3375], ["H", 0.3333, 0.5, 0.3375], ["H", 0.5, 0.8333, 0.3375], ["H", 0.6667, 0.6667, 0.3375], ["H", 0.6667, 0.1667, 0.3375], ["H", 0.8333, 0.5, 0.3375], ["H", 0.0, 0.8333, 0.3375], ["H", 1.0, 0.3333, 0.3375], ["Ga", 0.0065, 0.5051, 0.9978], ["Ga", 0.1615, 0.8373, 0.0017], ["Ga", 0.9909, 0.9977, 0.0004], ["Ga", 0.1649, 0.3328, 0.0072], ["Ga", 0.3371, 0.6669, 0.0013], ["Ga", 0.3315, 0.1646, 0.9984], ["Ga", 0.5012, 0.5017, 0.9967], ["Ga", 0.664, 0.8379, 0.9978], ["Ga", 0.4929, 0.9983, 0.9969], ["Ga", 0.6668, 0.331, 0.0067], ["Ga", 0.8306, 0.6666, 0.9982], ["Ga", 0.8299, 0.1703, 0.9957], ["N", 0.1687, 0.6702, 0.0132], ["N", 0.3315, 0.002, 0.0139], ["N", 0.1642, 0.1642, 0.0131], ["N", 0.3354, 0.497, 0.0139], ["N", 0.5007, 0.837, 0.0133], ["N", 0.4987, 0.3342, 0.012], ["N", 0.664, 0.6691, 0.0119], ["N", 0.8279, 0.0045, 0.0126], ["N", 0.6626, 0.1631, 0.0137], ["N", 0.8355, 0.501, 0.0122], ["N", 0.9916, 0.8313, 0.0143], ["N", 0.9978, 0.3347, 0.0129], ["Ga", 0.1672, 0.6673, 0.0545], ["Ga", 0.3342, 0.0003, 0.0545], ["Ga", 0.1664, 0.1643, 0.0553], ["Ga", 0.3356, 0.5013, 0.0555], ["Ga", 0.5013, 0.835, 0.0543], ["Ga", 0.4981, 0.3336, 0.0548], ["Ga", 0.6666, 0.6679, 0.0536], ["Ga", 0.8317, 0.0004, 0.0539], ["Ga", 0.6659, 0.1636, 0.0549], ["Ga", 0.8355, 0.5023, 0.0549], ["Ga", 0.9986, 0.8328, 0.055], ["Ga", 0.9971, 0.333, 0.0549], ["N", 0.0, 0.5, 0.0683], ["N", 0.1667, 0.8333, 0.0683], ["N", 0.0, 0.0, 0.0683], ["N", 0.1667, 0.3333, 0.0683], ["N", 0.3333, 0.6667, 0.0683], ["N", 0.3333, 0.1667, 0.0683], ["N", 0.5, 0.5, 0.0683], ["N", 0.6667, 0.8333, 0.0683], ["N", 0.5, 0.0, 0.0683], ["N", 0.6667, 0.3333, 0.0683], ["N", 0.8333, 0.6667, 0.0683], ["N", 0.8333, 0.1667, 0.0683], ["Ga", 0.0, 0.5, 0.1095], ["Ga", 0.1667, 0.8333, 0.1095], ["Ga", 0.0, 0.0, 0.1095], ["Ga", 0.1667, 0.3333, 0.1095], ["Ga", 0.3333, 0.6667, 0.1095], ["Ga", 0.3333, 0.1667, 0.1095], ["Ga", 0.5, 0.5, 0.1095], ["Ga", 0.6667, 0.8333, 0.1095], ["Ga", 0.5, 0.0, 0.1095], ["Ga", 0.6667, 0.3333, 0.1095], ["Ga", 0.8333, 0.6667, 0.1095], ["Ga", 0.8333, 0.1667, 0.1095], ["N", 0.1667, 0.6667, 0.123], ["N", 0.3333, 1.0, 0.123], ["N", 0.1667, 0.1667, 0.123], ["N", 0.3333, 0.5, 0.123], ["N", 0.5, 0.8333, 0.123], ["N", 0.5, 0.3333, 0.123], ["N", 0.6667, 0.6667, 0.123], ["N", 0.8333, 1.0, 0.123], ["N", 0.6667, 0.1667, 0.123], ["N", 0.8333, 0.5, 0.123], ["N", 0.0, 0.8333, 0.123], ["N", 1.0, 0.3333, 0.123], ["Ga", 0.1667, 0.6667, 0.1643], ["Ga", 0.3333, 1.0, 0.1643], ["Ga", 0.1667, 0.1667, 0.1643], ["Ga", 0.3333, 0.5, 0.1643], ["Ga", 0.5, 0.8333, 0.1643], ["Ga", 0.5, 0.3333, 0.1643], ["Ga", 0.6667, 0.6667, 0.1643], ["Ga", 0.8333, 1.0, 0.1643], ["Ga", 0.6667, 0.1667, 0.1643], ["Ga", 0.8333, 0.5, 0.1643], ["Ga", 0.0, 0.8333, 0.1643], ["Ga", 1.0, 0.3333, 0.1643], ["N", 0.0, 0.5, 0.1778], ["N", 0.1667, 0.8333, 0.1778], ["N", 0.0, 0.0, 0.1778], ["N", 0.1667, 0.3333, 0.1778], ["N", 0.3333, 0.6667, 0.1778], ["N", 0.3333, 0.1667, 0.1778], ["N", 0.5, 0.5, 0.1778], ["N", 0.6667, 0.8333, 0.1778], ["N", 0.5, 0.0, 0.1778], ["N", 0.6667, 0.3333, 0.1778], ["N", 0.8333, 0.6667, 0.1778], ["N", 0.8333, 0.1667, 0.1778], ["Ga", 0.0, 0.5, 0.219], ["Ga", 0.1667, 0.8333, 0.219], ["Ga", 0.0, 0.0, 0.219], ["Ga", 0.1667, 0.3333, 0.219], ["Ga", 0.3333, 0.6667, 0.219], ["Ga", 0.3333, 0.1667, 0.219], ["Ga", 0.5, 0.5, 0.219], ["Ga", 0.6667, 0.8333, 0.219], ["Ga", 0.5, 0.0, 0.219], ["Ga", 0.6667, 0.3333, 0.219], ["Ga", 0.8333, 0.6667, 0.219], ["Ga", 0.8333, 0.1667, 0.219], ["N", 0.1667, 0.6667, 0.2325], ["N", 0.3333, 1.0, 0.2325], ["N", 0.1667, 0.1667, 0.2325], ["N", 0.3333, 0.5, 0.2325], ["N", 0.5, 0.8333, 0.2325], ["N", 0.5, 0.3333, 0.2325], ["N", 0.6667, 0.6667, 0.2325], ["N", 0.8333, 1.0, 0.2325], ["N", 0.6667, 0.1667, 0.2325], ["N", 0.8333, 0.5, 0.2325], ["N", 0.0, 0.8333, 0.2325], ["N", 1.0, 0.3333, 0.2325], ["H", 0.3333, 1.0, 0.254], ["H", 0.1667, 0.1667, 0.254], ["H", 0.3333, 0.5, 0.254], ["H", 0.5, 0.8333, 0.254], ["H", 0.6667, 0.6667, 0.254], ["H", 0.6667, 0.1667, 0.254], ["H", 0.8333, 0.5, 0.254], ["H", 0.0, 0.8333, 0.254], ["H", 1.0, 0.3333, 0.254], ["Sc", 0.6461, 0.2961, 0.8836], ["Sc", 0.4273, 0.6768, 0.817], ["O", 0.5036, 0.8915, 0.792], ["O", 0.7322, 0.6275, 0.7342], ["O", 0.8118, 0.1232, 0.773], ["O", 0.1148, 0.3732, 0.7315], ["O", 0.1808, 0.2348, 0.8472], ["Sc", 0.7414, 0.4338, 0.8232], ["O", 0.399, 0.7069, 0.9077], ["O", 0.1677, 0.9857, 0.6762], ["Sc", 0.1239, 0.8599, 0.8849], ["Sc", 0.4464, 0.1275, 0.931], ["O", 0.6076, 0.1232, 0.9045], ["O", 0.7084, 0.5404, 0.7868], ["O", 0.0783, 0.3296, 0.7917], ["O", 0.941, 0.0635, 0.7274], ["N", 0.676, 0.6761, 0.9097], ["O", 0.666, 0.8457, 0.9565], ["N", 0.6744, 0.331, 0.6329], ["Sc", 0.8333, 0.993, 0.6573], ["O", 0.0177, 0.1707, 0.6745], ["Nd", 0.3805, 0.9789, 0.8227], ["O", 0.2726, 0.9841, 0.9121], ["O", 0.0989, 0.4906, 0.8471], ["O", 0.0115, 0.8155, 0.7403], ["O", 0.9118, 0.4871, 0.7934], ["Sc", 0.9556, 0.5191, 0.8751], ["O", 0.5111, 0.3067, 0.7277], ["O", 0.4972, 0.8996, 0.7264], ["Sc", 0.6545, 0.0282, 0.9378], ["Sc", 0.9104, 0.3695, 0.9336], ["O", 0.8377, 0.6643, 0.6319], ["O", 0.1674, 0.8295, 0.6297], ["O", 0.4085, 0.5635, 0.8537], ["O", 0.6344, 0.7434, 0.811], ["O", 0.3594, 0.6531, 0.9638], ["Sc", 1.0, 0.8275, 0.6547], ["O", 0.684, 0.9967, 0.6834], ["N", 0.8131, 0.1933, 0.9572], ["O", 0.504, 0.6432, 0.6832], ["Sc", 0.0934, 0.0436, 0.8296], ["O", 0.1846, 0.6836, 0.7286], ["O", 0.5089, 0.0112, 0.6307], ["O", 0.3239, 0.6484, 0.631], ["O", 0.1584, 0.4979, 0.6759], ["Sc", 0.7897, 0.294, 0.7679], ["N", 0.4971, 0.497, 0.6324], ["O", 0.1736, 0.9364, 0.8465], ["Sc", 0.8803, 0.6062, 0.7601], ["O", 0.5514, 0.3509, 0.8464], ["O", 0.1715, 0.3288, 0.6303], ["O", 0.4987, 0.1496, 0.6765], ["Sc", 0.8315, 0.4918, 0.6571], ["O", 0.8869, 0.4616, 0.7383], ["Sc", 0.1722, 0.1608, 0.6522], ["Sc", 0.3384, 0.7948, 0.7611], ["O", 0.9955, 0.3565, 0.8977], ["Sc", 0.6725, 0.1668, 0.6551], ["Sc", 0.6609, 0.6621, 0.6537], ["Nd", 0.752, 0.7406, 0.8624], ["O", 0.8343, 0.1569, 0.6317], ["O", 0.0345, 0.5207, 0.9596], ["Nd", 0.466, 0.3049, 0.7761], ["O", 0.8046, 0.4466, 0.9084], ["O", 0.2281, 0.853, 0.7857], ["O", 0.851, 0.6068, 0.852], ["Sc", 0.0482, 0.4944, 0.7135], ["Sc", 0.6196, 0.6458, 0.7705], ["O", 0.0182, 0.6744, 0.6785], ["Sc", 0.173, 0.6635, 0.6521], ["Sc", 0.0937, 0.5088, 0.8056], ["O", 0.3613, 0.7785, 0.8424], ["O", 0.4529, 0.5118, 0.7464], ["Sc", 0.4908, 0.8226, 0.6893], ["O", 0.3168, 0.1567, 0.9596], ["O", 0.3134, 0.3183, 0.6801], ["Sc", 0.8524, 0.841, 0.725], ["Sc", 0.3415, 0.9944, 0.6519], ["O", 0.857, 0.3412, 0.6768], ["Sc", 0.1718, 0.9843, 0.7681], ["Nd", 0.242, 0.7412, 0.9379], ["Sc", 0.3826, 0.3825, 0.8418], ["O", 0.526, 0.3192, 0.9124], ["N", 0.7065, 0.8482, 0.7533], ["Sc", 0.2809, 0.6401, 0.8729], ["O", 0.2062, 0.2061, 0.7517], ["N", 0.2804, 0.6139, 0.7836], ["Sc", 0.6988, 0.9282, 0.7914], ["O", 0.8421, 0.8324, 0.6797], ["O", 0.1404, 0.8487, 0.9636], ["Sc", 0.1402, 0.999, 0.9421], ["O", 0.3354, 0.1613, 0.6302], ["O", 0.9755, 0.9886, 0.9618], ["N", 0.1305, 0.6836, 0.8914], ["O", 0.2929, 0.1135, 0.8004], ["Sc", 0.0084, 0.1507, 0.7686], ["O", 0.6799, 0.18, 0.734], ["O", 0.3174, 0.8329, 0.6776], ["O", 0.5147, 0.506, 0.9579], ["Sc", 0.1653, 0.8333, 0.7094], ["Sc", 0.5078, 0.3329, 0.6526], ["Sc", 0.003, 0.3303, 0.653], ["Sc", 0.1383, 0.2282, 0.7124], ["Sc", 0.8303, 0.817, 0.9377], ["O", 0.0014, 0.5006, 0.6304], ["Sc", 0.4943, 0.1239, 0.7184], ["O", 0.4005, 0.45, 0.8011], ["O", 0.9015, 0.9842, 0.8476], ["Sc", 0.3383, 0.4975, 0.6559], ["Sc", 0.5046, 0.6647, 0.9361], ["Sc", 0.2649, 0.4394, 0.7672], ["O", 0.3019, 0.9936, 0.7347], ["Nd", 0.9718, 0.2384, 0.859], ["O", 0.9874, 0.8892, 0.9085], ["O", 0.6902, 0.8361, 0.6318], ["N", 0.4829, 0.998, 0.9576], ["O", 0.6617, 0.4959, 0.6768], ["Sc", 0.7214, 0.0253, 0.7309], ["O", 0.002, 0.9936, 0.6311], ["O", 0.8127, 0.6531, 0.9593], ["O", 0.6367, 0.2589, 0.7939], ["Sc", 0.5535, 0.4912, 0.7129], ["O", 0.7996, 0.3293, 0.8524], ["O", 0.0092, 0.9968, 0.7893], ["Sc", 0.6631, 0.5071, 0.9304]]}, "structure_after_r2scan": {"lattice_angstrom": [[9.567, 5.524, 0.0], [-9.567, 5.524, 0.0], [0.0, 0.0, 47.429]], "sites_fractional": [["Ga", 0.9996, 0.4992, 0.5912], ["Ga", 0.1672, 0.8313, 0.5905], ["Ga", 0.9994, 0.9972, 0.5915], ["Ga", 0.1699, 0.3337, 0.591], ["Ga", 0.3356, 0.664, 0.5924], ["Ga", 0.3365, 0.1663, 0.5905], ["Ga", 0.4998, 0.4978, 0.5932], ["Ga", 0.6686, 0.8317, 0.593], ["Ga", 0.5035, 0.9992, 0.5921], ["Ga", 0.6684, 0.3318, 0.5936], ["Ga", 0.8325, 0.6633, 0.5921], ["Ga", 0.8328, 0.1635, 0.5918], ["N", 0.1686, 0.6649, 0.5782], ["N", 0.3352, 0.9982, 0.5782], ["N", 0.1671, 0.1644, 0.5784], ["N", 0.3346, 0.499, 0.5778], ["N", 0.502, 0.8314, 0.5791], ["N", 0.5023, 0.3325, 0.5782], ["N", 0.6676, 0.6655, 0.5787], ["N", 0.8341, 0.9985, 0.5784], ["N", 0.6687, 0.1657, 0.5782], ["N", 0.8338, 0.499, 0.5782], ["N", 0.9995, 0.831, 0.5784], ["N", 0.0003, 0.3314, 0.5787], ["Ga", 0.1672, 0.6662, 0.537], ["Ga", 0.3341, 1.0, 0.5369], ["Ga", 0.1667, 0.1664, 0.5369], ["Ga", 0.3341, 0.5002, 0.537], ["Ga", 0.5004, 0.833, 0.5375], ["Ga", 0.501, 0.334, 0.5372], ["Ga", 0.6666, 0.6664, 0.5375], ["Ga", 0.833, 0.9996, 0.5371], ["Ga", 0.6669, 0.167, 0.5372], ["Ga", 0.8328, 0.4997, 0.5371], ["Ga", 0.9994, 0.8327, 0.537], ["Ga", 0.9998, 0.333, 0.5371], ["N", 0.0, 0.5, 0.5233], ["N", 0.1667, 0.8333, 0.5233], ["N", 0.0, 0.0, 0.5233], ["N", 0.1667, 0.3333, 0.5233], ["N", 0.3333, 0.6667, 0.5233], ["N", 0.3333, 0.1667, 0.5233], ["N", 0.5, 0.5, 0.5233], ["N", 0.6667, 0.8333, 0.5233], ["N", 0.5, 0.0, 0.5233], ["N", 0.6667, 0.3333, 0.5233], ["N", 0.8333, 0.6667, 0.5233], ["N", 0.8333, 0.1667, 0.5233], ["Ga", 0.0, 0.5, 0.4821], ["Ga", 0.1667, 0.8333, 0.4821], ["Ga", 0.0, 0.0, 0.4821], ["Ga", 0.1667, 0.3333, 0.4821], ["Ga", 0.3333, 0.6667, 0.4821], ["Ga", 0.3333, 0.1667, 0.4821], ["Ga", 0.5, 0.5, 0.4821], ["Ga", 0.6667, 0.8333, 0.4821], ["Ga", 0.5, 0.0, 0.4821], ["Ga", 0.6667, 0.3333, 0.4821], ["Ga", 0.8333, 0.6667, 0.4821], ["Ga", 0.8333, 0.1667, 0.4821], ["N", 0.1667, 0.6667, 0.4686], ["N", 0.3333, 1.0, 0.4686], ["N", 0.1667, 0.1667, 0.4686], ["N", 0.3333, 0.5, 0.4686], ["N", 0.5, 0.8333, 0.4686], ["N", 0.5, 0.3333, 0.4686], ["N", 0.6667, 0.6667, 0.4686], ["N", 0.8333, 1.0, 0.4686], ["N", 0.6667, 0.1667, 0.4686], ["N", 0.8333, 0.5, 0.4686], ["N", 0.0, 0.8333, 0.4686], ["N", 1.0, 0.3333, 0.4686], ["Ga", 0.1667, 0.6667, 0.4273], ["Ga", 0.3333, 1.0, 0.4273], ["Ga", 0.1667, 0.1667, 0.4273], ["Ga", 0.3333, 0.5, 0.4273], ["Ga", 0.5, 0.8333, 0.4273], ["Ga", 0.5, 0.3333, 0.4273], ["Ga", 0.6667, 0.6667, 0.4273], ["Ga", 0.8333, 1.0, 0.4273], ["Ga", 0.6667, 0.1667, 0.4273], ["Ga", 0.8333, 0.5, 0.4273], ["Ga", 0.0, 0.8333, 0.4273], ["Ga", 1.0, 0.3333, 0.4273], ["N", 0.0, 0.5, 0.4138], ["N", 0.1667, 0.8333, 0.4138], ["N", 0.0, 0.0, 0.4138], ["N", 0.1667, 0.3333, 0.4138], ["N", 0.3333, 0.6667, 0.4138], ["N", 0.3333, 0.1667, 0.4138], ["N", 0.5, 0.5, 0.4138], ["N", 0.6667, 0.8333, 0.4138], ["N", 0.5, 0.0, 0.4138], ["N", 0.6667, 0.3333, 0.4138], ["N", 0.8333, 0.6667, 0.4138], ["N", 0.8333, 0.1667, 0.4138], ["Ga", 0.0, 0.5, 0.3725], ["Ga", 0.1667, 0.8333, 0.3725], ["Ga", 0.0, 0.0, 0.3725], ["Ga", 0.1667, 0.3333, 0.3725], ["Ga", 0.3333, 0.6667, 0.3725], ["Ga", 0.3333, 0.1667, 0.3725], ["Ga", 0.5, 0.5, 0.3725], ["Ga", 0.6667, 0.8333, 0.3725], ["Ga", 0.5, 0.0, 0.3725], ["Ga", 0.6667, 0.3333, 0.3725], ["Ga", 0.8333, 0.6667, 0.3725], ["Ga", 0.8333, 0.1667, 0.3725], ["N", 0.1667, 0.6667, 0.359], ["N", 0.3333, 1.0, 0.359], ["N", 0.1667, 0.1667, 0.359], ["N", 0.3333, 0.5, 0.359], ["N", 0.5, 0.8333, 0.359], ["N", 0.5, 0.3333, 0.359], ["N", 0.6667, 0.6667, 0.359], ["N", 0.8333, 1.0, 0.359], ["N", 0.6667, 0.1667, 0.359], ["N", 0.8333, 0.5, 0.359], ["N", 0.0, 0.8333, 0.359], ["N", 1.0, 0.3333, 0.359], ["H", 0.3333, 1.0, 0.3375], ["H", 0.1667, 0.1667, 0.3375], ["H", 0.3333, 0.5, 0.3375], ["H", 0.5, 0.8333, 0.3375], ["H", 0.6667, 0.6667, 0.3375], ["H", 0.6667, 0.1667, 0.3375], ["H", 0.8333, 0.5, 0.3375], ["H", 0.0, 0.8333, 0.3375], ["H", 1.0, 0.3333, 0.3375], ["Ga", 0.0079, 0.5063, 0.9972], ["Ga", 0.162, 0.8374, 0.0016], ["Ga", 0.9912, 0.998, 0.0002], ["Ga", 0.1658, 0.3338, 0.0066], ["Ga", 0.3371, 0.6677, 0.0007], ["Ga", 0.3319, 0.1648, 0.9984], ["Ga", 0.5023, 0.5031, 0.9963], ["Ga", 0.6645, 0.8388, 0.9974], ["Ga", 0.4928, 0.9982, 0.9972], ["Ga", 0.6682, 0.3312, 0.0058], ["Ga", 0.831, 0.6677, 0.9976], ["Ga", 0.8296, 0.1717, 0.9961], ["N", 0.1692, 0.6706, 0.0133], ["N", 0.3313, 0.0024, 0.0141], ["N", 0.1646, 0.165, 0.0131], ["N", 0.3362, 0.498, 0.0136], ["N", 0.5012, 0.8366, 0.0134], ["N", 0.5, 0.3352, 0.0119], ["N", 0.665, 0.6703, 0.0119], ["N", 0.8287, 0.0052, 0.0126], ["N", 0.6624, 0.1633, 0.014], ["N", 0.8366, 0.5022, 0.0119], ["N", 0.9919, 0.8318, 0.0142], ["N", 0.9992, 0.3363, 0.0128], ["Ga", 0.1672, 0.6674, 0.0543], ["Ga", 0.3341, 0.0002, 0.0545], ["Ga", 0.1663, 0.1645, 0.055], ["Ga", 0.3357, 0.5015, 0.0551], ["Ga", 0.5014, 0.8349, 0.0541], ["Ga", 0.4984, 0.3338, 0.0543], ["Ga", 0.6668, 0.6682, 0.0533], ["Ga", 0.8316, 0.0003, 0.0537], ["Ga", 0.6656, 0.1638, 0.0548], ["Ga", 0.8356, 0.5025, 0.0544], ["Ga", 0.9984, 0.8327, 0.0547], ["Ga", 0.9974, 0.3333, 0.0546], ["N", 0.0, 0.5, 0.0683], ["N", 0.1667, 0.8333, 0.0683], ["N", 0.0, 0.0, 0.0683], ["N", 0.1667, 0.3333, 0.0683], ["N", 0.3333, 0.6667, 0.0683], ["N", 0.3333, 0.1667, 0.0683], ["N", 0.5, 0.5, 0.0683], ["N", 0.6667, 0.8333, 0.0683], ["N", 0.5, 0.0, 0.0683], ["N", 0.6667, 0.3333, 0.0683], ["N", 0.8333, 0.6667, 0.0683], ["N", 0.8333, 0.1667, 0.0683], ["Ga", 0.0, 0.5, 0.1095], ["Ga", 0.1667, 0.8333, 0.1095], ["Ga", 0.0, 0.0, 0.1095], ["Ga", 0.1667, 0.3333, 0.1095], ["Ga", 0.3333, 0.6667, 0.1095], ["Ga", 0.3333, 0.1667, 0.1095], ["Ga", 0.5, 0.5, 0.1095], ["Ga", 0.6667, 0.8333, 0.1095], ["Ga", 0.5, 0.0, 0.1095], ["Ga", 0.6667, 0.3333, 0.1095], ["Ga", 0.8333, 0.6667, 0.1095], ["Ga", 0.8333, 0.1667, 0.1095], ["N", 0.1667, 0.6667, 0.123], ["N", 0.3333, 1.0, 0.123], ["N", 0.1667, 0.1667, 0.123], ["N", 0.3333, 0.5, 0.123], ["N", 0.5, 0.8333, 0.123], ["N", 0.5, 0.3333, 0.123], ["N", 0.6667, 0.6667, 0.123], ["N", 0.8333, 1.0, 0.123], ["N", 0.6667, 0.1667, 0.123], ["N", 0.8333, 0.5, 0.123], ["N", 0.0, 0.8333, 0.123], ["N", 1.0, 0.3333, 0.123], ["Ga", 0.1667, 0.6667, 0.1643], ["Ga", 0.3333, 1.0, 0.1643], ["Ga", 0.1667, 0.1667, 0.1643], ["Ga", 0.3333, 0.5, 0.1643], ["Ga", 0.5, 0.8333, 0.1643], ["Ga", 0.5, 0.3333, 0.1643], ["Ga", 0.6667, 0.6667, 0.1643], ["Ga", 0.8333, 1.0, 0.1643], ["Ga", 0.6667, 0.1667, 0.1643], ["Ga", 0.8333, 0.5, 0.1643], ["Ga", 0.0, 0.8333, 0.1643], ["Ga", 1.0, 0.3333, 0.1643], ["N", 0.0, 0.5, 0.1778], ["N", 0.1667, 0.8333, 0.1778], ["N", 0.0, 0.0, 0.1778], ["N", 0.1667, 0.3333, 0.1778], ["N", 0.3333, 0.6667, 0.1778], ["N", 0.3333, 0.1667, 0.1778], ["N", 0.5, 0.5, 0.1778], ["N", 0.6667, 0.8333, 0.1778], ["N", 0.5, 0.0, 0.1778], ["N", 0.6667, 0.3333, 0.1778], ["N", 0.8333, 0.6667, 0.1778], ["N", 0.8333, 0.1667, 0.1778], ["Ga", 0.0, 0.5, 0.219], ["Ga", 0.1667, 0.8333, 0.219], ["Ga", 0.0, 0.0, 0.219], ["Ga", 0.1667, 0.3333, 0.219], ["Ga", 0.3333, 0.6667, 0.219], ["Ga", 0.3333, 0.1667, 0.219], ["Ga", 0.5, 0.5, 0.219], ["Ga", 0.6667, 0.8333, 0.219], ["Ga", 0.5, 0.0, 0.219], ["Ga", 0.6667, 0.3333, 0.219], ["Ga", 0.8333, 0.6667, 0.219], ["Ga", 0.8333, 0.1667, 0.219], ["N", 0.1667, 0.6667, 0.2325], ["N", 0.3333, 1.0, 0.2325], ["N", 0.1667, 0.1667, 0.2325], ["N", 0.3333, 0.5, 0.2325], ["N", 0.5, 0.8333, 0.2325], ["N", 0.5, 0.3333, 0.2325], ["N", 0.6667, 0.6667, 0.2325], ["N", 0.8333, 1.0, 0.2325], ["N", 0.6667, 0.1667, 0.2325], ["N", 0.8333, 0.5, 0.2325], ["N", 0.0, 0.8333, 0.2325], ["N", 1.0, 0.3333, 0.2325], ["H", 0.3333, 1.0, 0.254], ["H", 0.1667, 0.1667, 0.254], ["H", 0.3333, 0.5, 0.254], ["H", 0.5, 0.8333, 0.254], ["H", 0.6667, 0.6667, 0.254], ["H", 0.6667, 0.1667, 0.254], ["H", 0.8333, 0.5, 0.254], ["H", 0.0, 0.8333, 0.254], ["H", 1.0, 0.3333, 0.254], ["Sc", 0.6439, 0.2963, 0.8836], ["Sc", 0.4319, 0.692, 0.8176], ["O", 0.5111, 0.8931, 0.7931], ["O", 0.7319, 0.63, 0.7347], ["O", 0.8124, 0.126, 0.774], ["O", 0.1136, 0.3721, 0.7327], ["O", 0.1837, 0.2449, 0.8476], ["Sc", 0.7365, 0.433, 0.8236], ["O", 0.3984, 0.713, 0.9077], ["O", 0.1664, 0.9856, 0.6763], ["Sc", 0.1286, 0.8641, 0.8845], ["Sc", 0.4468, 0.1273, 0.9312], ["O", 0.6091, 0.1262, 0.9058], ["O", 0.7026, 0.5336, 0.7864], ["O", 0.0831, 0.3341, 0.7931], ["O", 0.9405, 0.0652, 0.7277], ["N", 0.6754, 0.6808, 0.9089], ["O", 0.6671, 0.8494, 0.9565], ["N", 0.6734, 0.3305, 0.6331], ["Sc", 0.8319, 0.9922, 0.658], ["O", 0.016, 0.1701, 0.6747], ["Nd", 0.3826, 0.986, 0.8204], ["O", 0.2737, 0.979, 0.9129], ["O", 0.0973, 0.4959, 0.8472], ["O", 0.0119, 0.8163, 0.741], ["O", 0.9059, 0.482, 0.7933], ["Sc", 0.9526, 0.5215, 0.8747], ["O", 0.5131, 0.3127, 0.7286], ["O", 0.4963, 0.886, 0.727], ["Sc", 0.6547, 0.0311, 0.9382], ["Sc", 0.9104, 0.3723, 0.9329], ["O", 0.8373, 0.6637, 0.632], ["O", 0.1664, 0.8286, 0.63], ["O", 0.4066, 0.5716, 0.8533], ["O", 0.6408, 0.7462, 0.8133], ["O", 0.3561, 0.6544, 0.9634], ["Sc", 0.9984, 0.8271, 0.6552], ["O", 0.6822, 0.9963, 0.6838], ["N", 0.8104, 0.2001, 0.9581], ["O", 0.5035, 0.6419, 0.6831], ["Sc", 0.1016, 0.0556, 0.8294], ["O", 0.1811, 0.6824, 0.7295], ["O", 0.507, 0.0093, 0.631], ["O", 0.3222, 0.6479, 0.6314], ["O", 0.1567, 0.4969, 0.6764], ["Sc", 0.7787, 0.2888, 0.7686], ["N", 0.4954, 0.4959, 0.6326], ["O", 0.1828, 0.9497, 0.8467], ["Sc", 0.8757, 0.6026, 0.7597], ["O", 0.552, 0.3579, 0.8472], ["O", 0.1697, 0.3281, 0.6305], ["O", 0.4977, 0.1509, 0.6763], ["Sc", 0.8305, 0.4916, 0.6576], ["O", 0.8821, 0.4564, 0.7384], ["Sc", 0.1706, 0.1598, 0.6525], ["Sc", 0.3426, 0.7981, 0.7611], ["O", 0.9894, 0.3493, 0.8975], ["Sc", 0.6716, 0.1657, 0.6553], ["Sc", 0.6604, 0.6619, 0.6539], ["Nd", 0.754, 0.7478, 0.8605], ["O", 0.8333, 0.1563, 0.6318], ["O", 0.0388, 0.5236, 0.9591], ["Nd", 0.4637, 0.3097, 0.7762], ["O", 0.8025, 0.4479, 0.9084], ["O", 0.2344, 0.8618, 0.7851], ["O", 0.849, 0.6098, 0.8515], ["Sc", 0.0469, 0.4933, 0.7144], ["Sc", 0.6177, 0.6456, 0.7718], ["O", 0.0165, 0.6737, 0.6788], ["Sc", 0.1714, 0.6627, 0.6526], ["Sc", 0.0921, 0.512, 0.8057], ["O", 0.3629, 0.7911, 0.8431], ["O", 0.4532, 0.5154, 0.7467], ["Sc", 0.4889, 0.8213, 0.689], ["O", 0.3167, 0.1557, 0.9599], ["O", 0.3112, 0.3172, 0.6802], ["Sc", 0.8544, 0.8435, 0.726], ["Sc", 0.3398, 0.9935, 0.6522], ["O", 0.8535, 0.3385, 0.6768], ["Sc", 0.1716, 0.9899, 0.7678], ["Nd", 0.2391, 0.7416, 0.9373], ["Sc", 0.3849, 0.3917, 0.8417], ["O", 0.5248, 0.3191, 0.9126], ["N", 0.7125, 0.8495, 0.7553], ["Sc", 0.2813, 0.6474, 0.8727], ["O", 0.2083, 0.206, 0.7516], ["N", 0.2823, 0.6196, 0.7846], ["Sc", 0.7109, 0.932, 0.7933], ["O", 0.841, 0.8321, 0.68], ["O", 0.1412, 0.8472, 0.9638], ["Sc", 0.1409, 0.9973, 0.942], ["O", 0.3341, 0.1608, 0.6304], ["O", 0.9764, 0.9873, 0.9619], ["N", 0.1267, 0.6831, 0.892], ["O", 0.292, 0.1214, 0.8004], ["Sc", 0.0108, 0.1585, 0.7686], ["O", 0.6701, 0.1711, 0.7352], ["O", 0.315, 0.8323, 0.6782], ["O", 0.5155, 0.5094, 0.9578], ["Sc", 0.1642, 0.8327, 0.71], ["Sc", 0.507, 0.3321, 0.653], ["Sc", 0.0015, 0.3293, 0.6534], ["Sc", 0.1373, 0.2283, 0.7127], ["Sc", 0.8312, 0.8192, 0.9367], ["O", 0.0005, 0.4998, 0.6307], ["Sc", 0.492, 0.1322, 0.7184], ["O", 0.4069, 0.4565, 0.8008], ["O", 0.9027, 0.9928, 0.8471], ["Sc", 0.3366, 0.4965, 0.6564], ["Sc", 0.5032, 0.6689, 0.9356], ["Sc", 0.2677, 0.4461, 0.7679], ["O", 0.3028, 0.9944, 0.7344], ["Nd", 0.9759, 0.2474, 0.8572], ["O", 0.9926, 0.8912, 0.9087], ["O", 0.69, 0.8358, 0.6319], ["N", 0.4823, 0.9968, 0.9581], ["O", 0.6606, 0.4955, 0.6769], ["Sc", 0.7163, 0.0199, 0.7319], ["O", 0.001, 0.9929, 0.6313], ["O", 0.8122, 0.655, 0.9588], ["O", 0.6231, 0.2511, 0.7948], ["Sc", 0.5547, 0.497, 0.7133], ["O", 0.7975, 0.3304, 0.8522], ["O", 0.0105, 0.004, 0.7894], ["Sc", 0.6619, 0.5102, 0.9292]]}, "definitions": "The barrier for holes is the channel's valence edge less the insulator's, and that for electrons is the insulator's conduction edge less the channel's. By our own rule, the glass's valence edge passes over one filled level for every 20 anions, which in oxides usually puts it 0.2 to 0.7 eV under the highest, and with nitrogen can put it further. Its conduction edge passes over up to as many empty levels that are spread over fewer than ten atoms.", "run_times": ["r²SCAN and HSE06 on the channel's crystal in our DFT code (4 atoms): 11 s on 16 vCPUs (Intel Xeon).", "melt, quench and vibrations of the glass with PET-MAD, 6 runs (102 atoms): 1,463 to 1,666 s each on 4 vCPUs (AMD EPYC, Intel Xeon).", "r²SCAN relaxation of the glass in our DFT code, 6 runs (102 atoms): 196 to 900 s each on 16 vCPUs (AMD EPYC, Intel Xeon).", "levels of the glass in our DFT code, once with HSE06 and twice with dielectric-dependent PBE0, 6 runs (102 atoms): 392 to 574 s each on 16 vCPUs (Intel Xeon).", "melt and quench of the insulator on the channel with PET-MAD, 10 runs (293 atoms): 1,364 to 2,075 s each on 16 vCPUs (AMD EPYC).", "r²SCAN relaxation of the stack in our DFT code, 10 runs (383 atoms): 501 to 1,733 s each on 16 vCPUs (Intel Xeon)."]}